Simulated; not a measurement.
{"step": "RhCp(CO)2* → RhCp(CO)* + CO*", "covered_by": "H*, 8 in the cell, or 5.1 a nm²", "abbreviations": {"Cp": "cyclopentadienyl, C5H5"}, "face": "Rh(111)", "about": "Part of a network of reactions for the thermal atomic layer deposition of Rh on itself. The slab was cut from the crystal at rev-vdW-DF2's lattice (a = 3.811 Å), and is 6.6 Å thick, with its lowest 50% of atoms held. In rev-vdW-DF2's tests of this slab with Cl, CO and an adatom, a finer k-mesh than the energies' moved an energy of adsorption by up to 0.01 eV (0.6%), a wider cell (where the site was the same) by 0.04 eV (2.1%), and more held layers by 0.06 eV (3.0%), where the percentages are of those energies' mean size. The clean slab has no moment in rev-vdW-DF2, but r²SCAN+rVV10 has a magnetic state that is 3 meV an atom lower, which isn't used.", "method": "Plane-wave PAW DFT in our DFT code. rev-vdW-DF2 made the structures and vibrations, from starts that learned potentials proposed, and r²SCAN+rVV10, optB88-vdW and RPBE are single points on those structures. optB88-vdW is close kin to rev-vdW-DF2, so their agreement shows little. RPBE has no dispersion, so it binds large fragments too weakly, to the slab and to each other. A star marks what is adsorbed. Energies are electronic, with no zero-point energy unless they say so. PET-MAD ran with D3 dispersion. The slab is Rh100, with its lowest 50 atoms held, in a cell of 1.57 nm² by 25 Å, with a dipole correction. Its k-mesh is 2×2 shifted for structures and 3×3 for energies, which are extrapolated from a Gaussian smearing of 0.2 eV. Each energy had a search for lower electronic states. rev-vdW-DF2's also tested for a magnet, and the other methods have spin only where it found one. In a bond or a structure the slab's atoms are marked (s) and the layer's (l), and z is from the slab's highest atom under the layer alone. Atoms count as bonded within 1.22 times the sum of their covalent radii plus 0.1 Å, and hollows of different stacking aren't told apart. Wavenumbers are with the slab held still, so by the reduced mass the stretch of a bond to one of its atoms is too low, by up to about half where that atom is much the lighter. The layer is held still too, so the stretch of a heavy atom's bond to one of its light atoms can be several times too low. The layer's copies are spectators, and whatever the equation names is added to them. Every structure has that same count, which stay whole on the slab but are arranged anew, and its energy is taken against the layer alone, as its own search arranged it, which needn't be the lowest way. What is added can squeeze the spectators into the rest of a small cell, which can cost more than on a wide face at this coverage. Only a metal atom that is added, bare or in a complex, may bond to spectators, and not if one of its ligands is their like. Any other bond to one counts as another species, and so as another step. Whether such a layer would form, or last at a process's temperature, isn't tested here. Each reactant and product is at its lowest found, in a cell of its own with the whole layer. But RhCp(CO)2* was sought by landing the free molecule, so a lower form may lie behind a barrier. A path may pass through such a form, and the values still count from the given one.", "the_layer_alone_in_rev-vdW-DF2": {"copies_by_their_bonds": {"H to 3 Rh": 8}}, "search": "The learned potential PET-MAD began 18 scans and 40 guesses with the bonds half made, tried tops in 80 further arrangements of the spectators, and refined the lowest. DFT tried 3 of its lowest paths, and a lower one may exist. Moves between sites, of the spectators too, are taken to be faster than the step.", "known_errors": ["Against 15 barriers of small molecules on Ru, Rh, Ir and NiAl, derived from measurements (three are those of functionals that match molecular beams, one of them RPBE), the mean absolute error was 0.41 eV (46% of the mean size) in rev-vdW-DF2, 0.50 (55%) in r²SCAN+rVV10, 0.35 (39%) in optB88-vdW and 0.16 (18%) in RPBE. On average rev-vdW-DF2 put the 7 from the gas 0.56 eV (77%) too low, the 5 splittings on the surface 0.29 eV (31%) too low and the 3 recombinations 0.28 eV (22%) too high. In rev-vdW-DF2, 29 differences between them of over 0.2 eV (0.87 on average) were 58% off, and 86% had the right sign. So rev-vdW-DF2 missed our pass mark (0.2 eV and 25%, with differences under 50% off and 85% right in sign). RPBE met it. Trends between faces are barely tested. No measured case had a halogen, a precursor or a large ligand, or was on Mo or a silicide.", "In all 26 whole reactions that were checked against tabulated enthalpies (of metal halides, carbonyls and RuO₄), all four methods put the way from the gaseous precursor to the film too far uphill, by a mean 1.6 to 1.9 eV a molecule (47% to 57% of the mean size). Their spread doesn't show this error, and how it's shared among the steps is unknown.", "That check is of clean faces. Among spectators only two values were checked, water's binding among O on Ru and CO's barrier to burning among O on Rh (with 0.44 of a layer, against the measured 0.5), and the mean absolute error was 0.18 eV (20% of the mean size) in rev-vdW-DF2, 0.33 (37%) in r²SCAN+rVV10, 0.18 (21%) in optB88-vdW and 0.27 (30%) in RPBE. These are too few for a pass.", "A lower arrangement may exist. A fragment that is no step's reactant has seldom had such a start.", "Of 161 random states and tops on covered faces, a search twice as long from another seed found one lower by over 0.1 eV for 29 (18%), by 1.12 eV at most, and only a higher one for 25. It found one for 1 of the 2 that had none.", "In 14 random cases with no spin in the narrower cells, VASP's r²SCAN+rVV10 gave the saddles' heights over their two ends within 0.008 eV of this program's on average (1.0% of their mean size), and 0.04 eV at worst."], "outcome": "The top is a saddle that was converged on DFT's forces, with a negative curvature along its mode. DFT relaxations from its two sides gave the structures before and after it. Those could stop at 0.05 eV/Å, so either may be a shelf and no true minimum.", "top_above_the_reactants_eV": {"covered": {"rev-vdW-DF2": 0.08, "r²SCAN+rVV10": 0.1, "optB88-vdW": 0.08, "RPBE": 0.07, "range": "0.03 eV, of values near zero (0.02 eV without RPBE)"}, "clean": {"rev-vdW-DF2": 0.05, "r²SCAN+rVV10": 0.04, "optB88-vdW": 0.05, "RPBE": 0.03}}, "top_above_the_free_molecule_eV": {"covered": {"rev-vdW-DF2": -3.05, "r²SCAN+rVV10": -3.52, "optB88-vdW": -3.05, "RPBE": -1.25, "range": "2.27 eV, 84% of their mean size (0.47 eV without RPBE)", "signs": "agree"}, "clean": {"rev-vdW-DF2": -3.12, "r²SCAN+rVV10": -3.6, "optB88-vdW": -3.13, "RPBE": -1.39}}, "rise_of_the_top_from_the_clean_face_eV": {"rev-vdW-DF2": 0.08, "r²SCAN+rVV10": 0.08, "optB88-vdW": 0.08, "RPBE": 0.13, "range": "0.05 eV, of values near zero (0.00 eV without RPBE)", "signs": "agree"}, "entrance": "PET-MAD pressed the molecule through the layer onto the slab and lifted it off in several ways, and DFT relaxed only the highest point of the lowest one or two, with the height of its centre held and springs that keep its bonds from stretching far, which can raise it. A point whose layer then moved by over 0.8 Å is passed over, so the easiest way in may be lower. It lay 3.2 Å from the slab, and at -0.59 eV against the free molecule in rev-vdW-DF2. So no clear barrier over the gas was seen, but the potential may hide one further in.", "rates": {"about": "By transition-state theory, at kT/h over the highest in free energy of the top and the two sides, with no tunnelling, diffusion or count of equivalent paths. Where two fragments meet, a constant is per site, and is to be multiplied by both coverages. The adsorbate's atoms vibrate harmonically on a rigid slab, with imaginary modes and those under 50 cm⁻¹ raised to that, which understates the entropy of what is loosely bound. They leave out the layer's own vibrations and the entropy of its arrangements. The products apart have no energy here, so no rise to them is counted.", "°C": [200, 300, 400], "forward": {"rev-vdW-DF2_zero_point_change_to_the_top_eV": -0.01, "rev-vdW-DF2_prefactor_over_the_top_at_300_°C_per_s": "4.6e+12", "log10_rate_constant_per_s": {"rev-vdW-DF2": [11.9, 12.0, 12.1], "r²SCAN+rVV10": [11.6, 11.8, 12.0], "optB88-vdW": [11.9, 12.0, 12.1], "RPBE": [12.0, 12.1, 12.2], "range": [0.4, 0.3, 0.2], "range_without_RPBE": [0.3, 0.2, 0.1]}}, "from_the_gas": {"about": "Of an ideal gas that is trapped at every collision, and then either leaves or takes this step, on 15 sites a nm². It assumes a free way to where the path begins, which may be a ready hole in the layer, so the real chance may be orders of magnitude lower.", "collisions_per_site_and_s_at_10_Pa": [5400.0, 4900.0, 4500.0], "log10_chance_per_collision_if_the_way_in_is_free": {"rev-vdW-DF2": [0.0, 0.0, 0.0], "r²SCAN+rVV10": [0.0, 0.0, 0.0], "optB88-vdW": [0.0, 0.0, 0.0], "RPBE": [0.0, 0.0, 0.0], "range": [0.0, 0.0, 0.0], "range_without_RPBE": [0.0, 0.0, 0.0]}}}, "in_rev-vdW-DF2": {"apart": {"RhCp(CO)2*": "Rh to 3 Rh; C to 1 Rh (×2)"}, "along_the_path": {"before": {"eV_against_the_top_on_the_structures_mesh": -0.07, "parting_Rh1–C14_Å": 2.08, "bonded": "Rh to 3 Rh; C to 1 Rh (×2)"}, "top": {"eV_against_the_top_on_the_structures_mesh": 0.0, "parting_Rh1–C14_Å": 2.54, "bonded": "Rh to 3 Rh; C to 1 Rh (×2)"}, "after": {"eV_against_the_top_on_the_structures_mesh": -0.5, "parting_Rh1–C14_Å": 3.59, "bonded": "Rh to 3 Rh; C to 1 Rh; C to 3 Rh"}}, "at_the_top": {"bonds_to_the_slab_Å": {"Rh1–Rh(s)": [2.56, 2.69, 2.79], "C12–Rh(s)": [1.95], "C14–Rh(s)": [1.85]}, "own_bonds_Å": {"Rh1–C2": 2.21, "Rh1–C4": 2.23, "C2–C4": 1.44, "Rh1–C6": 2.27, "C4–C6": 1.43, "Rh1–C8": 2.25, "C6–C8": 1.43, "Rh1–C10": 2.26, "C2–C10": 1.43, "C8–C10": 1.43, "Rh1–C12": 2.05, "C12–O13": 1.18, "C14–O15": 1.17}, "bader_charge_e": -0.01, "bader_charges_e": {"Rh1": 0.4, "C2": -0.07, "C4": -0.07, "C6": -0.08, "C8": -0.07, "C10": -0.07, "C12": 0.82, "O13": -1.1, "C14": 0.89, "O15": -1.11}, "work_function_eV": {"the_layer_alone": 5.48, "with_it": 4.78}, "wavenumbers_cm-1": "106i 41 49 58 63 75 109 126 148 224 261 298 305 323 374 384 420 453 485 543 547 792 799 800 807 844 899 907 989 995 1038 1039 1102 1244 1323 1328 1397 1409 1787 1898 3124 3132 3145 3149 3162", "to_the_nearest_spectators_Å": ["H7–H(l) 2.69", "H5–H(l) 3.17", "O13–H(l) 3.45"], "structure_Å": "Rh1 0.00 0.00 2.19; C2 0.03 1.20 4.05; H3 0.83 1.91 4.25; C4 -1.18 1.50 3.33; H5 -1.46 2.47 2.91; C6 -1.97 0.31 3.28; H7 -2.94 0.19 2.80; C8 -1.23 -0.73 3.94; H9 -1.54 -1.76 4.03; C10 -0.01 -0.17 4.44; H11 0.77 -0.71 4.98; C12 2.02 0.29 2.02; O13 2.89 0.36 2.81; C14 0.49 -2.48 1.96; O15 0.68 -3.05 2.96; Rh(s) -1.11 0.41 -0.08; Rh(s) 0.25 -1.95 0.20; Rh(s) 1.65 0.43 0.11; H(l) -3.79 1.95 0.95; H(l) 0.23 4.31 0.96; H(l) 5.70 -0.38 0.95"}}, "doubts": ["Some of these results are doubtful; see the notes after them."], "notes_on_the_results": {"doubts": ["On PET-MAD 7 of 64 starts of RhCp(CO)2* on the clean face broke up, so it may split as it lands. Its state is only the lowest that stayed whole."]}, "run_times": ["a search for a fragment's layers with the learned potential PET-MAD (137 atoms): 1,607 s on 16 vCPUs (AMD EPYC).", "anneals by molecular dynamics, and relaxations with a learned potential, and not DFT (108 atoms): 67 s on one shared H100.", "relaxations with a learned potential, and not DFT (108 atoms): 1 s on one shared H100.", "rev-vdW-DF2 relaxation of a slab in our DFT code, 4 runs (108 atoms): 54 to 100 s each on 16 vCPUs (AMD EPYC, Intel Xeon).", "rev-vdW-DF2 single point on a slab in our DFT code, with a search for lower electronic states, 4 runs (108 to 123 atoms): 47 to 1,104 s each on 16 vCPUs (AMD EPYC).", "a search for a fragment's poses with the learned potential PET-MAD (115 atoms): 945 s on 16 vCPUs (AMD EPYC).", "a search for a step's saddles with the learned potential PET-MAD, 2 runs (115 to 123 atoms): 1,396 to 1,698 s each on 16 vCPUs (AMD EPYC).", "a search for a fragment's poses among spectators with the learned potential PET-MAD (123 atoms): 1,329 s on 16 vCPUs (AMD EPYC).", "rev-vdW-DF2 search for a saddle and its ends in our DFT code, with the learned potential PET-MAD choosing the steps (123 atoms): 1,572 s on 16 vCPUs (AMD EPYC).", "r²SCAN+rVV10 single point on a slab in our DFT code, with a search for lower electronic states, 2 runs (108 to 123 atoms): 353 to 561 s each on 16 vCPUs (AMD EPYC).", "optB88-vdW single point on a slab in our DFT code, with a search for lower electronic states, 2 runs (108 to 123 atoms): 99 to 134 s each on 16 vCPUs (AMD EPYC).", "RPBE single point on a slab in our DFT code, with a search for lower electronic states, 2 runs (108 to 123 atoms): 66 to 79 s each on 16 vCPUs (AMD EPYC).", "rev-vdW-DF2 force constants of an adsorbate by finite differences in our DFT code, 3 runs (123 atoms): 891 to 1,070 s each on 16 vCPUs (AMD EPYC)."]}